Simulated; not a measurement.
{"formula": "C9H14ClNO4", "space_group": "P-1", "property": "orbital make-up of the electronic states", "method": {"name": "r²SCAN+rVV10, with Löwdin's projections of the states", "program": "our DFT code", "known_error": "In our tests on 61 crystals, our DFT code and VASP agreed within 0.05 eV on a centre and 1 point on a share nine times in ten, but another choice of orbitals often changes a share by 10 to 60% of itself, and typically moves a centre by 0.1 eV, or by 0.3 for an early metal's d and 0.7 for a metal's p."}, "notes": ["Our DFT code projects the states on free atoms' orbitals, made orthogonal by Löwdin's method, and our own script averages over energy, so counts and shares are approximate.", "A shell's centre is the mean energy of the middle 80% of its filled states, over all its element's atoms, and its marks are the means around their 10% and 90% points. Its count includes its share of the bonds, so a formally empty shell has one too.", "Energies are from the valence-band top, and states are counted down to −12 eV. A shell may have gaps between its marks, so its centre is a mean and needn't be a level. Weight in a distant band can pull a mark far out, and the centre too.", "The shares of the highest filled and the lowest empty state are means over any states that are degenerate with them. Those within 0.3 eV can differ, since a flatter band nearby can outweigh that state.", "The rest of the states lies in shells that aren't named, such as most elements' outer s, or in no orbital, as between the atoms.", "The remaining notes are on the crystal's structure and ground state.", "In a crystal of molecules, the gap in r²SCAN+rVV10 was typically 35 to 45% narrower than by G₀W₀ in our tests."], "caution": "Some of these results are doubtful; see the notes after them.", "structure": {"cell": {"a": 7.044, "b": 8.353, "c": 8.94, "alpha": 89.18, "beta": 75.88, "gamma": 86.26}, "sites": [["C", "2i", 0.1901, 0.022, 0.2446], ["C", "2i", 0.2189, 0.1385, 0.3619], ["C", "2i", 0.2185, 0.3028, 0.3323], ["C", "2i", 0.2516, 0.0873, 0.5029], ["C", "2i", 0.2499, 0.4159, 0.4352], ["C", "2i", 0.2479, 0.5921, 0.4], ["C", "2i", 0.2829, 0.1953, 0.6108], ["C", "2i", 0.2815, 0.3584, 0.5749], ["C", "2i", 0.3154, 0.1363, 0.7623], ["H", "2i", 0.0487, 0.0455, 0.2157], ["H", "2i", 0.0621, 0.3098, 0.164], ["H", "2i", 0.1054, 0.6386, 0.3839], ["H", "2i", 0.176, 0.14, 0.8499], ["H", "2i", 0.1946, 0.8997, 0.2877], ["H", "2i", 0.1688, 0.4783, 0.1731], ["H", "2i", 0.2546, 0.9598, 0.5285], ["H", "2i", 0.2789, 0.6581, 0.4946], ["H", "2i", 0.3068, 0.4436, 0.6571], ["H", "2i", 0.3046, 0.0271, 0.1376], ["H", "2i", 0.3063, 0.3189, 0.0951], ["H", "2i", 0.3767, 0.0127, 0.7537], ["H", "2i", 0.3585, 0.6178, 0.2951], ["H", "2i", 0.413, 0.211, 0.804], ["O", "2i", 0.119, 0.6686, 0.0637], ["O", "2i", 0.2026, 0.7378, 0.7996], ["O", "2i", 0.3727, 0.5172, 0.8901], ["O", "2i", 0.4226, 0.782, 0.9555], ["N", "2i", 0.1872, 0.3556, 0.1825], ["Cl", "2i", 0.2807, 0.6762, 0.927]], "relaxed_in": "r²SCAN+rVV10", "starting_structure": "a measured one from the Crystallography Open Database"}, "values": {"filled_shells": {"C 2p": {"electrons_per_atom": 3.0, "centre_eV": -4.14, "lower_mark_eV": -8.8, "upper_mark_eV": -0.7}, "H 1s": {"electrons_per_atom": 0.7, "centre_eV": -5.28, "lower_mark_eV": -10.4, "upper_mark_eV": -2.4}, "O 2p": {"electrons_per_atom": 4.7, "centre_eV": -3.71, "lower_mark_eV": -8.4, "upper_mark_eV": -1.4}, "N 2p": {"electrons_per_atom": 3.9, "centre_eV": -8.09, "lower_mark_eV": -9.8, "upper_mark_eV": -4.9}, "Cl 3p": {"electrons_per_atom": 1.4, "centre_eV": -8.21, "lower_mark_eV": -8.7, "upper_mark_eV": -6.6}}, "shares_within_0.3_eV_of_the_valence_band_top_percent": {"C 2p": 90, "H 1s": 8, "O 2p": 1}, "shares_within_0.3_eV_of_the_conduction_band_bottom_percent": {"C 2p": 84, "H 1s": 9, "the rest": 7}, "shares_of_the_highest_filled_state_percent": {"C 2p": 91, "H 1s": 8}, "shares_of_the_lowest_empty_state_percent": {"C 2p": 82, "H 1s": 10, "the rest": 8}}, "ground_state": {"method": "r²SCAN+rVV10", "program": "our DFT code", "energy_above_hull_meV_per_atom": 435, "magnetic_order": "none"}, "notes_on_the_results": {"notes": ["What a shell has below the lowest energy that is counted, as in the 2s bands of N, O and F, is left out, so its count can be short. That limit may run through a band here, so the marks and centres of H 1s may depend on it.", "The remaining notes are on the crystal's structure and ground state.", "Its volume ends 7% smaller than in the measured structure from which it began. The calculation leaves out thermal and zero-point expansion."]}, "run_times": {"this_property": ["Our DFT code, r²SCAN+rVV10 single point with density of states (58 atoms, 36 k-points, 392-point k-mesh for the density of states): 2.2 min on 16 vCPUs (Intel Xeon)."]}}